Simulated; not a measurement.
{"formula": "HfZrC2", "space_group": "R-3m", "property": "electron–phonon coupling and superconductivity", "method": {"name": "Harmonic phonons and their coupling to the electrons by linear response in r²SCAN, without spin–orbit coupling, and then the isotropic Eliashberg equations, with an assumed μ* of 0.13, the conventional value (arXiv:cond-mat/9604124), which we take at the phonons' root mean square energy", "program": "dft", "known_error": "In our tests on 39 superconductors it gave 0.3 to 5.5 times the measured transition temperature, and typically 1.3 times, on 20 its λ was typically 1.5 times the value inferred from experiment, and a few metals that hardly superconduct, or don't, got transitions of up to 12 K."}, "notes": ["The mesh of phonons stands for a supercell 11 Å wide. The electrons' smearing of 0.4 eV, with which the phonons were calculated, can hide a weak charge-density wave. For the sums over the Fermi surface, the phonons and their coupling were interpolated onto a much denser mesh.", "A transition temperature of zero means that none was found down to 0.1 K."], "structure": {"cell": {"a": 3.306, "c": 16.198}, "sites": [["Hf", "3a", 0, 0, 0], ["Zr", "3b", 0, 0, 0.5], ["C", "6c", 0, 0, 0.2513]], "relaxed_in": "r²SCAN", "starting_structure": "a calculated one from the Alexandria database"}, "values": {"electron_phonon_coupling_lambda": 0.19, "lambda_by_the_element_that_moves": {"Hf": 0.04, "Zr": 0.03, "C": 0.12}, "three_lowest_branches_share_of_lambda_percent": 22, "most_strongly_coupled_share_of_the_zone_that_gives_half_of_lambda_percent": 18, "superconducting_temperature_K": 0.0, "superconducting_temperature_at_other_mu_star_K": {"0.10": 0, "0.16": 0}, "superconducting_temperature_anisotropic_K": 0.0, "sommerfeld_coefficient_with_phonon_enhancement_mJ_per_K2_per_mol_of_formula_units": 1.4, "states_of_both_spins_at_fermi_level_per_eV_per_atom": 0.12, "plasma_energy_eV": 3.4, "root_mean_square_fermi_speed_1e6_m_per_s": 0.69, "coupling_weighted_logarithmic_mean_phonon_energy_meV": 40, "coupling_weighted_root_mean_square_phonon_energy_meV": 51, "lambda_times_mean_square_phonon_energy_meV2": 500, "phonon_energy_below_which_half_of_lambda_lies_meV": 56, "highest_phonon_energy_meV": 86}, "ground_state": {"method": "r²SCAN", "program": "dft", "energy_above_hull_meV_per_atom": 2, "magnetic_order": "none"}, "notes_on_the_results": {"notes": ["With an eighth of the points on the mesh for the Fermi surface, λ comes out 4% higher. The full mesh's density of states is within 3% of the converged one. The phonons' own mesh wasn't refined. At q = (0, 0, 1.5) and q = (0.5, 0, 0.5) in the reciprocal axes of the cell that is given, where a distortion would double the primitive cell, the phonons are merely interpolated, so an instability there could be missed."]}, "run_times": {"this_property": ["r²SCAN single point (4 atoms, 196 k-points): 5 s on 4 vCPUs (AMD EPYC).", "r²SCAN relaxation, 2 runs (4 atoms): 11 s (864 k-points, 4 steps) and 18 s (4,000 k-points, 2 steps) on 4 vCPUs.", "r²SCAN DFPT electron–phonon coupling with its ground state, Boltzmann resistivity and Eliashberg equations (4 atoms, 972 k-points, 36-point q-mesh, 18,432-point fine k- and q-mesh): 37 min on 60 vCPUs (Intel Xeon).", "Together these used 37 vCPU-hours."]}}